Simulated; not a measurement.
{"formula": "YZnPO", "space_group": "R-3m", "property": "surface energy and band edges", "of": {"face": "(1 0 -1 4)", "termination": "ZnO, with P at 0.71 Å beneath it as cut"}, "method": {"name": "r²SCAN on a slab, with HSE06 for the band edges that are marked so", "program": "dft", "known_error": "In our tests on ten faces, ionisation energies were on average 0.4 eV off in HSE06 and 0.8 in r²SCAN, and up to 1.1 and 1.7 too low (MgO), and seven faces' affinities 0.3 and 0.4 eV off on average, and up to 0.9 and 1.2; the surface energy is untested."}, "notes": ["The cut breaks 4.7 Y–O (2.31 Å), 4.7 Y–P (3.00 Å) and 4.7 Zn–P (2.36 Å) bonds per nm², besides 2.3 Zn–Zn (2.87 Å) contacts, for the two new faces together.", "The slab is bare and stoichiometric. A learned potential (PET-OMat) chose its cut and starting positions, from which r²SCAN relaxed it, with its middle held. A reconstruction may have been missed.", "The remaining notes are on the crystal's structure and ground state.", "The gap in r²SCAN is typically 20 to 30% too narrow, by our tests."], "caution": "The crystal's structure or ground state is in some doubt; see the notes after the results.", "values": {"surface_energy_J_per_m2": 0.68, "ionisation_energy_eV": 4.25, "electron_affinity_eV": 2.69, "ionisation_energy_hse06_eV": 4.48, "electron_affinity_hse06_eV": 2.44, "gap_at_face_eV": 1.56, "tensile_surface_stress_averaged_over_directions_N_per_m": 0.8, "outer_atoms_move_out_from_slab_middle_A": {"O": -0.27, "Zn": -0.35}}, "structure": {"cell": {"a": 3.875, "c": 30.299}, "sites": [["Y", "6c", 0, 0, 0.1203], ["Zn", "6c", 0, 0, 0.3037], ["P", "6c", 0, 0, 0.3877], ["O", "6c", 0, 0, 0.1945]], "relaxed_in": "r²SCAN", "starting_structure": "a calculated one from the Materials Project", "slab": {"atoms": 48, "thickness_A": 18.4, "surface_cell": {"a": 3.87, "b": 11.05, "gamma": 90.0}}}, "ground_state": {"method": "r²SCAN", "program": "dft", "energy_above_hull_meV_per_atom": 0, "magnetic_order": "none"}, "notes_on_the_results": {"notes": ["The remaining notes are on the crystal's structure and ground state.", "Learned potentials relaxed some other structures of this formula and put them higher, and DFT didn't calculate them, so one may still be lower."]}, "run_times": {"this_property": ["The learned potential PET-OMat, first guess at the structure, which DFT may not use (8 atoms): 8 s on 4 vCPUs (AMD EPYC).", "The learned potential PET-OMat, screening and relaxations of candidate slabs, 3 runs (at most 128 atoms): from 41 s (1 face) to 1.9 min (13 faces) on 16 vCPUs, summing to 3.5 min.", "r²SCAN relaxation in a fixed cell (16 atoms, 25 k-points, cell with vacuum, 5 steps): 14 s on 4 vCPUs (AMD EPYC).", "r²SCAN relaxation in a fixed cell, 5 runs (cell with vacuum): from 9 s (24 atoms, 25 k-points, 2 steps) to 33 s (48 atoms, 18 k-points, 6 steps) on 16 vCPUs (AMD EPYC), summing to 1.8 min.", "r²SCAN single point, 9 runs: from 7 s (8 atoms, 108 k-points) to 42 s (32 atoms, 12 k-points, cell with vacuum) on 4 vCPUs (AMD EPYC), summing to 2.7 min.", "r²SCAN single point, 3 runs (cell with vacuum): from 18 s (48 atoms, 12 k-points) to 33 s (48 atoms, 24 k-points) on 16 vCPUs (AMD EPYC), summing to 74 s.", "r²SCAN single point with band energies, 3 runs (cell with vacuum): from 11 s (24 atoms, 36 k-points, bands at 16 k-points) to 72 s (48 atoms, 24 k-points, bands at 24 k-points) on 16 vCPUs (AMD EPYC), summing to 1.9 min.", "r²SCAN single point with band energies, 2 runs (8 atoms, bands at 1 k-point): 6 s (100 k-points) and 6 s (64 k-points) on 4 vCPUs (AMD EPYC).", "HSE06 single point with band energies (8 atoms, 100 k-points, bands at 2 k-points): 15 s on 16 vCPUs (AMD EPYC).", "HSE06 single point, 3 runs (cell with vacuum): from 14 s (16 atoms, 16 k-points) to 75 s (32 atoms, 10 k-points) on 16 vCPUs (AMD EPYC), summing to 2.5 min.", "Together these used 3.2 vCPU-hours.", "These runs were for 3 cuts of its faces together."]}}